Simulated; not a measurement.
{"formula": "Ca2P6O17", "space_group": "P2_1", "property": "elastic stiffness", "method": {"name": "r²SCAN, from the stresses under small strains with the atoms relaxed, at 0 K", "program": "dft", "known_error": "In our tests of r²SCAN on semiconductors and insulators without moments, the bulk modulus was typically 6% from the measured one (167 crystals), and the shear modulus 4%, mostly too high (57)."}, "notes": ["The remaining notes are on the crystal's structure and ground state.", "The gap in r²SCAN is typically 20 to 30% too narrow, by our tests."], "caution": "Some of these results are doubtful; see the notes after them.", "structure": {"cell": {"a": 5.774, "b": 18.264, "c": 7.661, "beta": 111.13}, "sites": [["Ca", "2a", 0.0931, 0, 0.1097], ["Ca", "2a", 0.0951, 0.6457, 0.6044], ["P", "2a", 0.2741, 0.4062, 0.3307], ["P", "2a", 0.2811, 0.2407, 0.8286], ["P", "2a", 0.3115, 0.394, 0.7265], ["P", "2a", 0.3165, 0.2518, 0.2244], ["P", "2a", 0.4742, 0.0436, 0.5629], ["P", "2a", 0.4918, 0.603, 0.0466], ["O", "2a", 0.069, 0.4384, 0.1757], ["O", "2a", 0.0736, 0.2116, 0.6703], ["O", "2a", 0.1013, 0.4097, 0.7867], ["O", "2a", 0.1106, 0.2314, 0.2851], ["O", "2a", 0.1962, 0.3855, 0.5001], ["O", "2a", 0.2023, 0.2598, 0.9981], ["O", "2a", 0.2263, 0.0587, 0.4152], ["O", "2a", 0.2363, 0.585, 0.9145], ["O", "2a", 0.2907, 0.0897, 1.0075], ["O", "2a", 0.2962, 0.5708, 0.4575], ["O", "2a", 0.3942, 0.3365, 0.281], ["O", "2a", 0.4081, 0.3109, 0.7859], ["O", "2a", 0.4479, 0.7111, 0.7187], ["O", "2a", 0.465, 0.9405, 0.2174], ["O", "2a", 0.4556, 0.0651, 0.7575], ["O", "2a", 0.4854, 0.6889, 0.0998], ["O", "2a", 0.4878, 0.9554, 0.5898]], "relaxed_in": "r²SCAN", "starting_structure": "a calculated one from the Materials Project"}, "values": {"bulk_modulus_GPa": null, "shear_modulus_GPa": null, "young_modulus_GPa": null, "poisson_ratio": null, "elastically_stable": null, "elastic_constants_GPa": null, "density_g_per_cm3": 2.37}, "ground_state": {"method": "r²SCAN", "program": "dft", "energy_above_hull_meV_per_atom": 3, "magnetic_order": "none"}, "notes_on_the_results": {"notes": ["A strain of about 1% moves atoms by up to 0.16 Å, too far for the stresses to be taken as linear in it, so there are no reliable elastic constants. The crystal is very soft along that motion, or unstable. Atoms of the site O4, counting that element's sites in the structure's order, move furthest, one of them roughly along [201], under the strain ε₅ = +1.5%, ε₆ = −1.5% (x along a and y in the plane of a and b).", "A linear fit to the stresses all the same gives, in GPa, C₁₁ = 44.9, C₁₂ = 28.2, C₁₃ = 26.4, C₂₂ = 98.9, C₂₃ = 42.3, C₃₃ = 102, C₄₄ = 40.0, C₅₅ = 15.3, C₆₆ = 21.1, C₁₅ = −5.1, C₂₅ = −13.0, C₃₅ = −2.1, C₄₆ = −8.5 (atoms relaxed under strains of about 1%, x along a and y in the plane of a and b). Hill's mean of those gives a bulk modulus of 43.2 GPa and a shear modulus of 22.6 GPa. These numbers may be far off, and don't count as results."]}, "run_times": {"this_property": ["r²SCAN relaxation in a fixed cell for the elastic constants, 8 runs (50 atoms, 24 k-points): from 89 s (8 steps) to 4.0 min (9 steps) on 16 vCPUs (Intel Xeon), summing to 20 min."]}}